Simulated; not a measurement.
{"property": "energy of a planar fault", "host": "Os", "host_structure": "hcp", "fault": "I1 stacking fault on (0 0 0 1)", "condition": "+2% of biaxial strain", "series": ["The I1 stacking fault on (0 0 0 1) in hcp Os, by biaxial strain"], "definition": "The energy is the excess over the perfect crystal, for each unit of the fault's area. The strain lies in the fault's plane, and the crystal is free along the normal.", "method": "r²SCAN, with plane waves and PAW, in a periodic cell of 11 atoms with no vacuum, and one fault in its 24 Å. The stacking defines the structure, so none was searched for. The atoms and the cell relaxed along the normal, keeping the threefold symmetry. The plane waves faded out smoothly about a cutoff of 540 eV, with Gaussian smearing of 0.2 eV, and energies are taken to zero width. It was relaxed on 22×22×3 (generalised) k-points, and its energy is on 40×40×5 (generalised). The DFT code's search for lower electronic states ran on each final structure, and included magnetic ones. PBEsol, RPBE and LDA repeated it as single points on r²SCAN's structures, at 330, 330 and 330 eV. The structures were scaled by 0.997 for PBEsol, 1.010 for RPBE and 0.992 for LDA, which brings the pure host to that functional's own volume. There is no spin–orbit coupling, and no vibration or temperature. Neighbours are listed out to 3.26 Å, or to 1.22 times the nearest one's distance if that is more.", "known_errors": "Against measured intrinsic faults in eight fcc metals, three of them from compilations, the median error was 7% (11 mJ/m²) in r²SCAN, 9% in PBEsol and 21% in RPBE. Other stackings weren't checked, nor any hcp metal but Co. Cells half as long again moved 14 faults' energies by 1.2 mJ/m² (0.5%) on average, and at most by 9 (2.5%). A metal's expansion is an estimate, corrected by the finer mesh's stress and a guessed stiffness, and can differ by 0.05 Å from its relaxed structure's. The effect of strain or of carriers hasn't been checked against measurements.", "fault_energy_mJ_per_m2": {"r2SCAN": 476, "PBEsol": 458, "RPBE": 423, "LDA": 467}, "agreement": "The methods agree on the sign. They span 53, or 12% of their mean size.", "at_the_fault_r2SCAN": {"energy_for_each_cell_of_the_plane_meV": 200.9, "area_of_that_cell_ang2": 6.76, "on_the_coarser_mesh_mJ_per_m2": 477, "expansion_along_the_normal_ang": 0.04, "layers_by_cubic_or_hexagonal_stacking": "hhhhhchhhhh", "nearest_inequivalent_atoms": [{"element": "Os", "height_ang": -4.29, "stacking": "hexagonal", "neighbours_ang": "3 Os at 2.657, 3 Os at 2.678, 6 Os at 2.793", "bader_charge_e": 0.02}, {"element": "Os", "height_ang": -2.18, "stacking": "hexagonal", "neighbours_ang": "3 Os at 2.657, 3 Os at 2.708, 6 Os at 2.793", "bader_charge_e": 0.0}, {"element": "Os", "height_ang": 0.0, "stacking": "cubic", "neighbours_ang": "6 Os at 2.708, 6 Os at 2.793", "bader_charge_e": -0.02}]}, "perfect_crystal_r2SCAN": {"space_group": "P6_3/mmc (194)", "unstrained_cell_to_which_the_indices_refer": {"a_ang": 2.738, "b_ang": 2.738, "c_ang": 4.318, "alpha": 90.0, "beta": 90.0, "gamma": 120.0}, "bulk_modulus_at_fixed_shape_and_sites_GPa": 427, "stress_xx_yy_zz_GPa_tension_positive": [15.8, 15.8, 0.0], "atoms": [{"element": "Os", "neighbours_ang": "6 Os at 2.676, 6 Os at 2.793", "bader_charge_e": 0.0}]}, "structure_r2SCAN": {"space_group": "R-3m (166)", "cell_ang": [[2.793, 0.0, 0.0], [1.396, 2.419, 0.0], [-1.396, 0.806, 23.538]], "atoms_ang": ["Os 0.000 0.000 -0.022", "Os 1.396 0.806 2.111", "Os 1.396 2.419 4.254", "Os 1.396 0.806 6.392", "Os 1.396 2.419 8.504", "Os 1.396 0.806 10.680", "Os 0.000 1.612 12.855", "Os 1.396 0.806 14.967", "Os 0.000 1.612 17.106", "Os 1.396 0.806 19.248", "Os 0.000 1.612 21.381"]}, "run_times": ["r²SCAN relaxation of the perfect crystal, in the DFT code (2 atoms): 24 s on 8 vCPUs (AMD EPYC).", "r²SCAN relaxation of a fault, with single points of it and of the perfect crystal, in the DFT code (11 atoms): 732 s on 16 vCPUs (AMD EPYC 9755).", "PBEsol search for the perfect crystal's volume, in the DFT code (2 atoms): 12 s on 8 vCPUs (AMD EPYC).", "PBEsol single points on r²SCAN's structures, in the DFT code (11 atoms): 132 s on 16 vCPUs (Intel Xeon 6975P-C).", "RPBE search for the perfect crystal's volume, in the DFT code (2 atoms): 15 s on 8 vCPUs (AMD EPYC).", "RPBE single points on r²SCAN's structures, in the DFT code (11 atoms): 138 s on 16 vCPUs (AMD EPYC 9755).", "LDA search for the perfect crystal's volume, in the DFT code (2 atoms): 12 s on 8 vCPUs (AMD EPYC).", "LDA single points on r²SCAN's structures, in the DFT code (11 atoms): 154 s on 16 vCPUs (AMD EPYC 9755)."]}